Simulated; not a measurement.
{"formula": "MgAg6Au5", "space_group": "C2/m", "property": "optical response and colour of a metal", "method": {"name": "r²SCAN", "program": "dft", "known_error": "In our tests on 21 metals, its reflectance near 633 nm missed the measured one by 4 percentage points in the median, but by 19 to 28 in copper, TiN and AuAl₂, and in an earlier test by 38 in VN."}, "notes": ["The spectrum is that of independent particles, without local fields or spin–orbit coupling. The free electrons' damping isn't calculated, but taken as 0.1 eV. The transitions between bands are smeared by 0.1 eV, and their lifetimes, which would smooth peaks and dips, are left out.", "A reflectance is a flat surface's at normal incidence, and the colour is that of its mirror reflection in daylight. They and ε are means over polarisations. The film is free-standing and has that mean ε, and the sunlight is AM1.5G. The sphere is far smaller than the wavelength, and a value for a range is a mean over photon energy. The dip is the lowest clear local minimum from 390 to 750 nm, and its place is only rough.", "r²SCAN puts the filled d bands of Ag and Au too high, so any transitions from them begin too low, in a true metal by some tenths of an eV.", "The lowest plasmon is taken as the first energy at which ε₁ rises through zero with an ε₂ under 2, or under 5 if that zero is sharp."], "structure": {"cell": {"a": 9.734, "b": 8.668, "c": 5.017, "beta": 100.27}, "sites": [["Mg", "2a", 0, 0, 0], ["Ag", "4i", 0.2527, 0, 0.7511], ["Ag", "8j", 0.2486, 0.3336, 0.7503], ["Au", "2d", 0, 0.5, 0.5], ["Au", "4g", 0, 0.3272, 0], ["Au", "4h", 0, 0.1626, 0.5]], "relaxed_in": "r²SCAN", "starting_structure": "a calculated one from the Alexandria database"}, "values": {"unscreened_plasma_energy_of_free_electrons_eV": 7.19, "least_unscreened_plasma_energy_over_polarisations_eV": 6.86, "polarisation_of_plasmon_and_onset": "in the direction in which the crystal conducts best", "lowest_plasmon_eV": null, "interband_onset_eV": null, "reflectance_percent": {"450 nm": 52, "550 nm": 87, "633 nm": 91, "650 nm": 91}, "permittivity_at_633_nm": {"ε1": -17, "ε2": 3.5}, "dip_in_reflectance": {"wavelength_nm": 410, "reflectance_percent": 35}, "interband_ε2": {"0.5 eV": 109, "0.75 eV": 36, "1 eV": 16, "1.25 eV": 9.8, "1.5 eV": 6.0, "2 eV": 2.6, "3 eV": 4.6, "5 eV": 4.3}, "plasmonic_quality_−ε1/ε2_at_633_nm": 4.7, "colour_CIELAB": {"L*": 94, "a*": -7, "b*": 25, "C*": 26}, "sunlight_absorbed_by_an_opaque_piece_percent": 16, "daylight_through_a_10_nm_film_percent": 56, "width_of_hyperbolic_range_eV": 0.0, "absorption_of_a_small_sphere_in_water_um2_per_um3": {"400 to 700 nm": 39, "700 to 1350 nm": 1.1}, "mean_interband_ε2_from_800_to_2500_nm": 26}, "ground_state": {"method": "r²SCAN", "program": "dft", "energy_above_hull_meV_per_atom": 36, "magnetic_order": "none"}, "notes_on_the_results": {"notes": ["The free electrons' plasma energy is 7.19 eV (7.7 along c, 7.0 along b and 6.9 perpendicular to the bc plane). The plasmon is given for light polarised in the direction in which the crystal conducts best. That polarisation's ε₁ first rises through zero at 6.42 eV, but with an ε₂ of 3.0 that is too damped to count as a plasmon. With such a loss a zero counts only if its width is under a fifth of its energy, and this one's width is more than that energy. That polarisation has no plasmon up to 23 eV.", "Up to 8 eV, the mean ε₂ of the transitions between bands has a local peak of 6.6 at 3.5 eV. For light polarised in the direction in which the crystal conducts best, the ε₂ of the transitions between bands is already over 1 at 0.3 eV, the lowest energy that is looked at, so no onset is given.", "Between 0.5 and 5 eV, a small sphere of it in water absorbs with its most prominent peak at 2.68 eV, where its cross-section for each volume is 109 μm² per μm³ and ε is −3.9 + 2.2i for the polarisation that absorbs most. The sphere's plasmon needs ε₁ near −3.5 and a small ε₂.", "From 6.19 eV to 6.42 eV, ε₁ is negative for one polarisation and positive for another. But to count as hyperbolic it has to be larger in size than ε₂ in both, and no such range is 0.05 eV wide. Within that stretch it comes nearest at 6.28 eV, where ε is −0.11 + 3.0i at 4° from c and 0.10 + 2.9i nearly perpendicular to the bc plane."]}, "run_times": {"this_property": ["r²SCAN single point with independent-particle optics (12 atoms, 320 k-points, 80-point k-mesh for the optics, 174 bands, k·p interpolation between the k-points): 41 s on 16 vCPUs (AMD EPYC)."]}}